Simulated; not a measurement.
{"material": "Mg₂La on 6H-SiC(000-1)", "family": "contacts to silicon carbide", "design": {"semiconductor": "6H-SiC", "face": "(000-1)", "contact": "Mg2La"}, "name": "Mg₂La on 6H-SiC(000-1)", "semiconductor": "6H-SiC", "semiconductor_face": "(000-1)", "contact": "Mg2La", "contact_structure": "relaxed from COD 2206344", "contact_space_group": "Fd-3m", "spin": "none, so any magnetic order is left out", "terminating_element": null, "segregated_element": null, "method": "Periodic cells of alternating semiconductor and contact, each with two interfaces and its own orientation of the contact, which takes the strain. The learned potential PET-MAD chose each cell's endings and arrangement. Our DFT code then relaxed all but the semiconductor's middle in r²SCAN (PAW, 480 eV). A barrier joins r²SCAN's Fermi level to the bulk's HSE06 band edges through the electrostatic potential in that middle, with spin–orbit coupling in the valence edge. It is the named face's, and the interface energy is the mean of that face's and the opposite one's. The interface energy is against the bulk semiconductor and the strained contact, whose strain energy is the learned potential's, at the chemical potentials given, which are in the middle of any range that is left free, and against the pure element for any added atoms. That with no reservoir has each cell at the potentials that favour it least, of those that the two crystals allow. A relaxation has settled once its forces are under 0.12 eV/Å and the next step promises under 0.03 eV, or once they are under 0.35 eV/Å and two steps have gained under 0.03 eV.", "check_against_measurements": {"summary": "This method failed its comparison with measurements on such contacts. Against 8 published barriers of cleanly laid or reacted contacts on bare 6H-SiC, it was 0.39 eV off (root mean square), and 0.18 eV too high on average. Seven more, on oxygen-covered 3C-SiC, were 0.71 eV too low. Over all 15, the difference between two contacts was 0.51 eV off, which is worse than the 0.41 eV of predicting none, and had the right sign in only 12 of 23 pairs that differ by 0.2 eV or more. Most compounds, and interface energies, are unchecked. The calculated gaps are 0.11 to 0.14 eV under the measured ones in Hara's thesis (Kyoto University). So these values are this method's, and aren't known to be a real contact's.", "properties": {}}, "notes": ["on this polar face the barrier is rough, as the potential's slope in the semiconductor's middle is followed in a straight line to the face", "every interface is clean and at 0 K; the search lets the outer 3 to 4 Å of each crystal mix, which for a reactive metal can take up most or all of the contact, as that may be only 11 Å thick", "the search is short and can miss the lowest arrangement, and the barriers have no image lowering or band bending", "the k-mesh is shifted to leave out the zone's centre, so states at a band's very edge aren't sampled; a negative barrier means that the Fermi level lies in the band, and its size is rough", "VASP supplied the band edges' small steps from the k-mesh to the true extrema, and the spin–orbit shift", "the search could add or remove outer atoms, so the element that meets the contact needn't be the one that usually ends this face"], "caution": "Some of these results are doubtful; see the notes after them.", "electron_barrier_eV": 2.46, "hole_barrier_eV": 0.45, "hse06_band_gap_eV": 2.91, "interface_energy_J_per_m2": 1.27, "interface_energy_with_no_reservoir_J_per_m2": 1.73, "values_are": "means over the cells", "cells_without_a_result": 0, "barrier_standard_error_eV": 0.27, "barrier_standard_error_is": "from the 0.27 eV by which such a contact's cells usually scatter", "chemical_potentials_against_the_elements_eV": {"Si": -0.36, "C": -0.36, "Mg": -0.12, "La": -0.23}, "cells": [{"contact_face": "(111)", "contact_strains_percent": [-1.0, -1.0], "area_angstrom2": 32.8, "formula": "C36La6Mg11Si41", "electron_barrier_eV": 2.46, "hole_barrier_eV": 0.45, "interface_energy_J_per_m2": 1.27, "rough_electron_barrier_at_the_opposite_face_eV": 1.09, "k_mesh": [6, 6, 1], "largest_force_eV_per_angstrom": 0.065, "relaxation_settled": true, "thickest_mixed_layer_angstrom": 2.5, "contact_atoms": 17, "contact_atoms_over_3.6_angstrom_from_the_semiconductors": 6, "structure_from_the_learned_potential": {"lattice_angstrom": [[6.153, 0.0, 0.0], [3.077, 5.329, 0.0], [2.425, -0.803, 39.389]], "species": ["La", "Mg", "La", "Si", "Mg", "Mg", "Si", "Si", "Si", "Si", "C", "C", "C", "C", "Si", "Si", "Si", "Si", "C", "C", "C", "C", "Si", "Si", "Si", "Si", "C", "C", "C", "C", "Si", "Si", "Si", "Si", "C", "C", "C", "C", "Si", "Si", "Si", "Si", "C", "C", "C", "C", "Si", "Si", "Si", "Si", "C", "C", "C", "C", "Si", "Si", "Si", "Si", "C", "C", "C", "C", "Si", "Si", "Si", "Si", "C", "C", "C", "C", "Si", "Si", "Si", "Si", "C", "C", "C", "C", "Si", "Si", "Si", "La", "La", "Si", "Mg", "Mg", "Mg", "La", "Mg", "Mg", "La", "Mg", "Mg", "Mg"], "cartesian_positions_angstrom": [[3.1, 1.316, -15.449], [3.056, 4.77, -14.706], [6.156, 3.326, -13.3], [3.08, 2.727, -12.713], [1.49, 0.642, -12.501], [4.669, 0.646, -12.483], [6.158, 1.75, -10.422], [7.693, 4.395, -10.402], [4.624, 4.397, -10.402], [3.076, 1.846, -10.361], [6.158, 3.514, -9.791], [1.552, 0.879, -9.785], [4.605, 0.883, -9.787], [3.083, 3.587, -9.697], [1.552, 0.866, -7.873], [4.606, 0.88, -7.87], [6.167, 3.519, -7.869], [3.083, 3.557, -7.836], [6.158, 5.297, -7.266], [4.623, 2.653, -7.251], [1.552, 2.637, -7.252], [6.152, 0.012, -7.244], [-0.002, 0.009, -5.351], [1.531, 2.66, -5.352], [6.153, 5.327, -5.348], [4.61, 2.661, -5.349], [4.612, 0.886, -4.722], [6.147, 3.55, -4.72], [1.538, 0.885, -4.724], [3.069, 3.557, -4.73], [4.615, 0.888, -2.831], [6.153, 3.553, -2.831], [1.538, 0.888, -2.831], [3.077, 3.553, -2.831], [3.077, 1.776, -2.204], [4.615, 4.441, -2.204], [6.153, 1.776, -2.204], [7.692, 4.441, -2.204], [3.077, 1.776, -0.317], [4.615, 4.441, -0.317], [6.153, 1.776, -0.317], [7.692, 4.441, -0.317], [0.0, 0.0, 0.307], [1.538, 2.664, 0.307], [6.153, 5.329, 0.307], [4.615, 2.664, 0.307], [0.0, 0.0, 2.2], [1.538, 2.664, 2.2], [6.153, 5.329, 2.2], [4.615, 2.664, 2.2], [3.077, 1.776, 2.831], [4.615, 4.441, 2.831], [6.153, 1.776, 2.831], [7.692, 4.441, 2.831], [3.079, 1.77, 4.708], [4.619, 4.437, 4.721], [6.155, 1.775, 4.722], [7.688, 4.432, 4.722], [4.609, 0.884, 5.341], [6.148, 3.549, 5.352], [1.542, 0.888, 5.346], [3.076, 3.542, 5.342], [3.075, 3.534, 7.232], [4.594, 0.879, 7.229], [1.542, 0.874, 7.235], [6.156, 3.529, 7.253], [6.138, -0.01, 7.828], [4.602, 2.647, 7.868], [1.55, 2.642, 7.867], [3.068, -0.016, 7.87], [-0.003, -0.01, 9.71], [7.669, 2.669, 9.783], [4.63, 2.676, 9.791], [6.148, 5.296, 9.793], [4.614, 0.883, 10.381], [1.522, 0.878, 10.354], [3.068, 3.557, 10.372], [6.152, 3.542, 10.375], [3.112, 3.863, 12.25], [1.259, 0.696, 12.228], [4.955, 0.663, 12.261], [6.181, 3.536, 12.974], [2.701, 1.906, 14.632], [5.452, 0.889, 14.78], [4.291, 4.552, 15.435], [7.153, 4.733, 16.75], [5.495, 2.175, 17.17], [2.518, 1.979, 18.934], [5.891, 3.853, 19.744], [6.806, -0.5, 18.057], [5.497, 0.55, 20.776], [2.46, 0.497, 22.252], [4.082, -2.218, 22.371], [0.884, -2.183, 22.234]]}, "structure_relaxed_in_r2scan": {"lattice_angstrom": [[6.153, 0.0, 0.0], [3.077, 5.329, 0.0], [2.791, 0.128, 40.034]], "species": ["La", "Mg", "La", "Si", "Mg", "Mg", "Si", "Si", "Si", "Si", "C", "C", "C", "C", "Si", "Si", "Si", "Si", "C", "C", "C", "C", "Si", "Si", "Si", "Si", "C", "C", "C", "C", "Si", "Si", "Si", "Si", "C", "C", "C", "C", "Si", "Si", "Si", "Si", "C", "C", "C", "C", "Si", "Si", "Si", "Si", "C", "C", "C", "C", "Si", "Si", "Si", "Si", "C", "C", "C", "C", "Si", "Si", "Si", "Si", "C", "C", "C", "C", "Si", "Si", "Si", "Si", "C", "C", "C", "C", "Si", "Si", "Si", "La", "La", "Si", "Mg", "Mg", "Mg", "La", "Mg", "Mg", "La", "Mg", "Mg", "Mg"], "cartesian_positions_angstrom": [[3.091, 1.413, -15.518], [3.091, 4.879, -14.92], [6.162, 3.321, -13.367], [3.084, 2.651, -12.786], [1.466, 0.611, -12.525], [4.705, 0.61, -12.524], [6.157, 1.76, -10.419], [7.674, 4.409, -10.413], [4.636, 4.41, -10.412], [3.08, 1.851, -10.388], [6.155, 3.522, -9.755], [1.56, 0.893, -9.784], [4.599, 0.893, -9.784], [3.079, 3.589, -9.727], [1.546, 0.893, -7.878], [4.611, 0.893, -7.878], [6.154, 3.542, -7.862], [3.078, 3.568, -7.854], [6.155, 5.325, -7.257], [4.612, 2.665, -7.246], [1.543, 2.666, -7.246], [6.155, 0.016, -7.253], [0.001, 0.007, -5.352], [1.54, 2.665, -5.348], [6.154, 5.329, -5.353], [4.615, 2.665, -5.348], [4.614, 0.889, -4.725], [6.154, 3.553, -4.725], [1.54, 0.889, -4.725], [3.077, 3.557, -4.726], [4.615, 0.888, -2.831], [6.153, 3.553, -2.831], [1.538, 0.888, -2.831], [3.077, 3.553, -2.831], [3.077, 1.776, -2.204], [4.615, 4.441, -2.204], [6.153, 1.776, -2.204], [7.692, 4.441, -2.204], [3.077, 1.776, -0.317], [4.615, 4.441, -0.317], [6.153, 1.776, -0.317], [7.692, 4.441, -0.317], [0.0, 0.0, 0.307], [1.538, 2.664, 0.307], [6.153, 5.329, 0.307], [4.615, 2.664, 0.307], [0.0, 0.0, 2.2], [1.538, 2.664, 2.2], [6.153, 5.329, 2.2], [4.615, 2.664, 2.2], [3.077, 1.776, 2.831], [4.615, 4.441, 2.831], [6.153, 1.776, 2.831], [7.692, 4.441, 2.831], [3.07, 1.752, 4.718], [4.61, 4.417, 4.724], [6.147, 1.754, 4.724], [7.684, 4.417, 4.724], [4.606, 0.863, 5.339], [6.146, 3.525, 5.349], [1.532, 0.862, 5.34], [3.069, 3.522, 5.337], [3.064, 3.495, 7.227], [4.593, 0.844, 7.232], [1.533, 0.844, 7.232], [6.14, 3.504, 7.25], [6.138, -0.055, 7.815], [4.595, 2.612, 7.864], [1.53, 2.612, 7.862], [3.062, -0.049, 7.859], [-0.02, -0.075, 9.683], [7.652, 2.604, 9.778], [4.618, 2.604, 9.78], [6.134, 5.226, 9.771], [4.607, 0.801, 10.344], [1.504, 0.801, 10.342], [3.057, 3.492, 10.387], [6.135, 3.474, 10.386], [3.056, 3.853, 12.279], [1.207, 0.663, 12.202], [4.891, 0.66, 12.21], [6.138, 3.449, 12.924], [3.021, 1.398, 14.549], [6.063, 1.639, 15.408], [2.904, 4.393, 15.891], [7.532, 6.393, 17.614], [5.933, 3.714, 17.143], [2.864, 3.561, 19.543], [5.924, 5.195, 19.999], [7.525, 1.064, 17.609], [5.916, 1.556, 20.742], [2.818, 1.567, 22.618], [4.367, -1.14, 22.659], [1.271, -1.141, 22.647]]}}], "notes_on_the_results": {"notes": ["at hole barriers under 0.48 eV the Fermi level is inside r²SCAN's own valence band, whose holes may hold the barrier up", "in its cell the two crystals have mixed, so the interface isn't abrupt: the barrier there is that of the mixed layer found, and not of the contact's own crystal and face, and the interface energy includes the heat of that reaction, as far as this thin cell and short search let it go", "the search could add or remove atoms at the chemical potentials given, as if from a reservoir, and the interface energy includes what that gained; had the two crystals been their only source, with pure elements left over, the same cells would give 1.73 J/m², or less if those elements reacted in turn"]}, "run_times": ["structure search with the learned potential PET-MAD (94 atoms): 405 s on 16 vCPUs (AMD EPYC).", "r²SCAN relaxation in our DFT code (94 atoms): 633 s on 16 vCPUs (Intel Xeon).", "r²SCAN single point in our DFT code (94 atoms): 295 s on 16 vCPUs (Intel Xeon)."]}